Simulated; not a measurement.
{"formula": "Ti6CoNi", "space_group": "I4/mmm", "property": "plasma frequency and Fermi velocity", "method": {"name": "r²SCAN", "program": "The DFT code and BoltzTraP2 26.3.1", "known_error": "In our tests on 28 metals, its plasma frequencies missed the measured ones by 13% in the median and were mostly too high, most of all in the magnets Fe and FeSn, at 1.7 and 2.6 times the measured."}, "notes": ["BoltzTraP2 interpolated the bands from 3864 irreducible k-points. The sums over the Fermi surface are at 300 K, without spin–orbit coupling. The plasma frequency is Drude's, unscreened. All electrons are taken to have one mean free path λ, which isn't calculated. Correlations that make electrons heavier are left out.", "These are the figures of the magnetic order that is given, and can change much with that order.", "The remaining notes are on the crystal's structure and ground state.", "r²SCAN puts the magnetic metals Cr, Fe and Co too low in energy beside many of their compounds, so one that has been made can seem unstable, most of all where that element is among its competing phases.", "r²SCAN can give a metal moments that are too large, or that the real one lacks, and can choose the wrong order."], "values": {"plasma_frequency_eV": 2.45, "rms_fermi_velocity_1e5_m_per_s": 2.02, "resistivity_times_mean_free_path_1e-16_ohm_m2": 18.3, "lowest_plasma_frequency_eV": 2.12, "highest_plasma_frequency_eV": 2.6, "resistivity_times_mean_free_path_along_best_axis_1e-16_ohm_m2": 16.2, "resistivity_times_mean_free_path_along_worst_axis_1e-16_ohm_m2": 25.0}, "structure": {"cell": {"a": 4.211, "c": 13.707}, "sites": [["Ti", "4e", 0, 0, 0.2495], ["Ti", "8g", 0, 0.5, 0.1106], ["Co", "2a", 0, 0, 0], ["Ni", "2b", 0, 0, 0.5]], "relaxed_in": "r²SCAN", "starting_structure": "a calculated one from the Alexandria database"}, "ground_state": {"method": "r²SCAN", "program": "dft", "energy_above_hull_meV_per_atom": 42, "magnetic_order": "antiferromagnetic"}, "notes_on_the_results": {"notes": ["The plasma frequency is 2.60 eV in the ab plane and 2.12 along c, with a root mean square of 2.45. On their own k-mesh, these sums have 0.86 states per eV and atom at the Fermi level.", "The resistivity times λ is 16.2 × 10⁻¹⁶ Ω m² in the ab plane and 25.0 along c, with a harmonic mean of 18.3."]}, "run_times": {"this_property": ["r²SCAN single point with band energies, 23 runs (16 atoms, 392 k-points, spin-polarised): from 30 s (bands at 44 k-points) to 2.0 min (bands at 429 k-points) on 16 vCPUs (AMD EPYC), summing to 31 min.", "BoltzTraP2, band interpolation and Boltzmann transport, 5 runs (16 atoms, 30 bands): from 5 s (44 irreducible k-points) to 24 s (1,445 irreducible k-points) on 4 vCPUs (AMD EPYC), summing to 50 s.", "BoltzTraP2, band interpolation and Boltzmann transport (16 atoms, 30 bands, 3,864 irreducible k-points): 1.7 min on 32 vCPUs (AMD EPYC).", "Together these used 9.3 vCPU-hours."]}}